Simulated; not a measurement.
{"formula": "HgCdTeSe", "space_group": "R3m", "property": "point defect", "of": {"defect": "Se vacancy"}, "method": {"name": "HSE06 supercell at one k-point, with the atoms held where r²SCAN+rVV10 left them after a search in PBEsol, and corrected for its size", "program": "VASP 6.6.1, with our DFT code for the band gap and the permittivities, and pydefect 0.10.1 for the correction", "known_error": "Seven anion vacancies' levels were 0.5 eV from measured ones on average; those tests had no host whose gap r²SCAN closes."}, "notes": ["Charges from +2 to 0 were calculated, in a supercell of 48 atoms whose images lie 11.8 Å apart. There, at one mean-value k-point, away from Γ, VASP relaxed eight defect structures with PBEsol, and then, with r²SCAN+rVV10, the best at each charge that the defect held. A relaxation stops, often at its first step in the second functional, once it is predicted to gain under 4 meV more in the first or 8 meV in the second, and that gain is counted. One that runs out of steps may have up to 50 meV left. The size correction (after Kumagai and Oba) uses a static permittivity of 13.4 to 15.1 by axis, from our DFT code's perturbation theory with r²SCAN. That functional gives this crystal next to no gap, so the permittivity is a rough one, from a coarse k-mesh that avoids the points of high symmetry.", "Only the nearest neighbours are listed, so longer bonds may be left out."], "caution": "Some of these results are doubtful; see the notes after them.", "values": {"host_band_gap_eV": 0.4, "stable_charges": [2, 0], "further_charges_may_be_stable": true, "transition_levels": [{"charges": "+2/0", "above_valence_band_eV": 0.3, "below_conduction_band_eV": 0.11}]}, "structure": {"cell": {"a": 4.474, "c": 21.856}, "sites": [["Hg", "3a", 0, 0, 0], ["Cd", "3a", 0, 0, 0.4892], ["Te", "3a", 0, 0, 0.6189], ["Se", "3a", 0, 0, 0.122]], "relaxed_in": "r²SCAN+rVV10", "starting_structure": "a calculated one from the Alexandria database"}, "ground_state": {"method": "r²SCAN+rVV10", "program": "our DFT code", "energy_above_hull_meV_per_atom": 41, "magnetic_order": "none"}, "notes_on_the_results": {"notes": ["VASP then ran HSE06 on two of the defect's structures and on the perfect cell, with the atoms held. Those are the states that were stable in r²SCAN or might become so, and the hybrid hasn't tested any other charge. The valence-band top is the perfect cell's highest level, moved by r²SCAN's step from its k-point to the true top, and the gap of 0.4 eV is HSE06's by our DFT code. Spin–orbit coupling is left out, and may narrow that gap by up to a few tenths of an eV.", "As the Fermi level rises through the gap, the defect's charge goes from +2 to 0. (+2/0) lies 0.30 eV above the valence-band top and 0.11 eV below the conduction-band bottom. It takes more than one electron at once, but there the charge +1 lies 0.09 eV higher by a hydrogen-like estimate, so near that a negative U isn't shown. No negative state was found to be stable in the gap.", "Counting from the valence-band top, the study from r²SCAN+rVV10's energies, in the same gap, has no level in the gap.", "At a charge of +2, its nearest Hg (at first 2.67 Å away) moves about 0.8 Å outwards, and its 3 nearest Cd (at first 2.69 Å away) move about 0.8 Å outwards. At a charge of 0, one Hg atom nearby moves 1.8 Å towards the site, and then has 1 Cd at 2.89 Å and 3 Te at 3.36 to 3.50 Å.", "No run was made at a negative charge, since the search stops where PBEsol shows no level of the defect's own for more electrons, so such a state isn't ruled out. That near the valence-band top, and at so high a charge, (+2/0) may not lie in the gap at all, given the error of the correction for the cell's size.", "In r²SCAN+rVV10 the crystal's bands meet or nearly do, so its step to the valence-band top is rough.", "The remaining notes are on the crystal's structure and ground state.", "The ground state's bands, in r²SCAN+rVV10, touch or overlap only slightly, and that functional can close a real gap."]}, "run_times": {"this_property": ["Our DFT code, r²SCAN single point, 2 runs (4 atoms): 7 s (108 k-points) and 29 s (1,728 k-points) on 4 vCPUs (AMD EPYC).", "Our DFT code, r²SCAN single point with band energies, 2 runs (4 atoms, 392 k-points): 11 s (bands at 3 k-points) and 26 s (bands at 180 k-points) on 4 vCPUs (AMD EPYC).", "Our DFT code, r²SCAN single point with band energies (4 atoms, 392 k-points, bands at 663 k-points): 16 s on 16 vCPUs (AMD EPYC).", "Our DFT code, HSE06 single point (4 atoms, 108 k-points): 21 s on 16 vCPUs (AMD EPYC).", "Our DFT code, HSE06 single point with band energies (4 atoms, 108 k-points, bands at 3 k-points): 17 s on 16 vCPUs (Intel Xeon 6975P-C).", "Our DFT code, r²SCAN single point with band energies (4 atoms, 196 k-points, bands at 4 k-points): 5 s on 4 vCPUs (Intel Xeon 6975P-C).", "Our DFT code, r²SCAN DFPT permittivity and Born charges with their ground state (4 atoms, 64 k-points): 6.3 min on 4 vCPUs (Intel Xeon Platinum 8124M).", "Our DFT code, r²SCAN DFPT Γ-point phonons with their ground state (4 atoms, 64 k-points): 31 s on one H100 GPU.", "pydefect, finite-size charge corrections, 7 runs: 2 to 3 s each on 4 vCPUs, summing to 17 s.", "Its runs, timed or not, include those on the perfect crystal, and the semilocal search for the defect's structures."]}}